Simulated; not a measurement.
{"formula": "Mn2NiSb6", "space_group": "P-31m", "property": "Mössbauer parameters", "of": {"nucleus": "121Sb"}, "method": {"name": "r²SCAN", "program": "dft", "known_error": "In our tests its isomer shifts missed 16 measured ones by 0.5 mm/s on average, and its quadrupole couplings missed 83 measured ones of various elements, three of them Sb's, by 10% in the median."}, "notes": ["The parameters are for atoms at rest. Velocities are for the γ ray of 37.13 keV. The coupling is eQVzz, for the ground level's tabulated quadrupole moment Q of −543 mb (Stone, IAEA, INDC(NDS)-0833, 2021).", "The hyperfine field rests on the calculated magnetic order, leaves out its orbital and dipolar parts, and isn't given as a value. At Sb in Pd₂MnSb it was 15% too large (Phys. Rev. C 13, OSTI 7362589).", "The isomer shift is against InSb, from the density at the nucleus by a straight line that is fitted to the measured shifts of 16 sites. In our tests that line put InSb itself at +0.47 mm/s, and not at zero. How well it ranks similar crystals hasn't been tested.", "Spin–orbit coupling is left out, which can move the gradients at and beside Sb. In our tests it moved some heavy elements' by next to nothing, and Bi's in Bi₂Se₃ by over half.", "The gradients are those of the magnetic state, whose order, uneven filling of the orbitals or slight distortion can give a site a gradient or an asymmetry that the structure's symmetry forbids.", "The remaining notes are on the crystal's structure and ground state.", "r²SCAN can give a metal moments that are too large, or that the real one lacks, and can choose the wrong order."], "structure": {"cell": {"a": 6.677, "c": 5.443}, "sites": [["Mn", "2c", "1/3", "2/3", 0], ["Ni", "1b", 0, 0, 0.5], ["Sb", "6k", 0.3516, 0, 0.2911]], "relaxed_in": "r²SCAN", "starting_structure": "a calculated one from the Alexandria database"}, "values": {"sites": {"Sb": {"isomer_shift_mm_per_s": -0.95, "quadrupole_coupling_mm_per_s": -6.97, "Vzz_1e21_V_per_m2": 15.9, "asymmetry": 0.31, "Vzz_axis": "at 79° to its shortest bond (to Ni)", "contact_hyperfine_field_T": null}}}, "ground_state": {"method": "r²SCAN", "program": "dft", "energy_above_hull_meV_per_atom": 144, "magnetic_order": "antiferromagnetic"}, "notes_on_the_results": {"notes": ["At Sb the calculation gives a contact hyperfine field of size 22.7 T.", "By Löwdin's projections, Sb's valence shell holds 1.77 s and 3.45 p electrons, of which the p orbital along the axis of Vzz holds 1.05 electrons, and the two across it 1.20 each on average. These counts move charge from anions to cations, so they compare only between sites with like neighbours, and to about 0.03 electron. In our tests an imbalance of under 0.2 electron followed the gradient poorly. In a few test crystals an s electron was worth about −19 mm/s of shift, and a p electron +1."]}, "run_times": {"this_property": ["r²SCAN single point with electric field gradients, 2 runs (18 atoms, spin-polarised): 27 s (320 k-points) and 45 s (600 k-points) on 16 vCPUs (AMD EPYC).", "r²SCAN single point (18 atoms, 320 k-points, spin-polarised): 61 s on 16 vCPUs (Intel Xeon).", "Together these used 35 vCPU-minutes."]}}